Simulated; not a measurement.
{"formula": "Hf2FePtBi2", "space_group": "I-42d", "property": "refractive index and optical absorption", "method": {"name": "r²SCAN with spin–orbit coupling, by independent particles, with the shift that would give HSE06's gap without the coupling, and without excitons, local fields or phonons", "program": "dft", "known_error": "In our tests it missed 15 measured gaps of compounds of Tl, Pb or Bi by 0.4 eV on average, mostly too low, and eight refractive indices were 4% too high."}, "notes": ["Each transition is smeared by 0.1 eV, which limits how well an onset is placed.", "The onsets share the error of HSE06's gap. In our tests on eight compounds of Cr, Fe, Co or Ni without moments, HSE06's gap was always wider than the measured one, by 0.5 to 2.3 eV, about as much as it lay above plain r²SCAN's.", "The remaining notes are on the crystal's structure and ground state.", "r²SCAN puts the magnetic metals Cr, Fe and Co too low in energy beside many of their compounds, so one that has been made can seem unstable, most of all where that element is among its competing phases.", "Without spin–orbit coupling, the gap in r²SCAN of a compound of Pb, Bi or Po can be far wider than the real one, as it is in PbTe and Bi₂Te₃."], "values": {"refractive_index_at_long_wavelengths": 4.36, "electronic_permittivity": 19.0, "refractive_index_at_589_nm": 5.6, "refractive_index_at_589_nm_by_polarisation": {"across c": 5.77, "along c": 5.26}, "birefringence_at_long_wavelengths": 0.047, "birefringence_at_589_nm": 0.508, "abbe_number": null, "onset_of_direct_absorption_at_1_per_μm_eV": 0.87, "onset_above_band_gap_eV": 0.17, "onset_of_direct_absorption_at_10_per_μm_eV": 1.74, "direct_absorption_at_589_nm_per_μm": 41, "efficiency_of_an_ideal_solar_cell_0.5_μm_thick_by_direct_absorption_percent": 20.6}, "structure": {"cell": {"a": 6.345, "c": 12.552}, "sites": [["Hf", "8d", 0.2452, 0.25, 0.125], ["Fe", "4a", 0, 0, 0], ["Pt", "4b", 0, 0, 0.5], ["Bi", "8d", 0.773, 0.25, 0.125]], "relaxed_in": "r²SCAN", "starting_structure": "a calculated one from the Open Quantum Materials Database"}, "ground_state": {"method": "r²SCAN", "program": "dft", "energy_above_hull_meV_per_atom": 111, "magnetic_order": "none"}, "notes_on_the_results": {"notes": ["Every transition is moved up by 0.35 eV, which without the coupling would make the least direct gap 0.71 eV, as in HSE06. The coupling narrows r²SCAN's least direct gap by 0.01 eV, to 0.35 eV, which the shift makes 0.70 eV. The band gap is taken as 0.70 eV too, since the change in r²SCAN's would leave the one in HSE06 at 0.72 eV, above that direct gap.", "Some polarisation reaches 1 per μm at 0.81 eV, and at 0.93 eV all of them do, a spread of 0.12 eV. By axis, it is first reached at 0.93 eV across c and 0.81 eV along c.", "Up to 8 eV, the mean ε₂, smoothed by 0.1 eV, has a peak of 24 at 3.0 eV.", "Light of 589 nm lies above the direct gap, so the index there is the real part of a complex one, which we haven't tested and which can change fast with the wavelength. The mean index doesn't rise from 656 nm to 486, where it is 5.69 and 4.65, so it has no Abbe number.", "Sunlight (AM1.5G) offers 60.6 mA/cm² above the band gap of 0.70 eV, of which a film 500 nm thick on a mirror, with no reflection at its front, absorbs 52.9. With only the radiative loss of a perfect absorber with that gap, a film's efficiency would be 20.6%.", "Without the coupling, by the same functional and shift, absorption would reach 1 per μm at 0.89 eV, which is 0.18 eV above its band gap of 0.71 eV; the spread between polarisations would be 0.13 eV; at 589 nm the absorption would be 41 per μm and the index 5.63; a film's efficiency would be 20.6%."]}, "run_times": {"this_property": ["r²SCAN single point (12 atoms, 36 k-points): 10 s on 4 vCPUs (AMD EPYC).", "HSE06 single point with band energies (12 atoms, 75 k-points, bands at 3 k-points): 49 s on 16 vCPUs (AMD EPYC).", "r²SCAN+SOC single point with band energies (12 atoms, 75 k-points, with a search for the band edges over many further k-points): 19 s on 16 vCPUs (AMD EPYC).", "r²SCAN+SOC ground state and band symmetries (12 atoms, 4×4×4 k-mesh): 93 s on 16 vCPUs (AMD EPYC).", "r²SCAN+SOC single point with independent-particle optics (12 atoms, 147 k-points, 3,969-point k-mesh for the optics, 410 bands): 18 min on 16 vCPUs (AMD EPYC).", "r²SCAN single point with independent-particle optics (12 atoms, 147 k-points, 3,969-point k-mesh for the optics, 205 bands): 3.5 min on 16 vCPUs (AMD EPYC).", "r²SCAN single point with independent-particle optics (12 atoms, 147 k-points, 205 bands, k·p interpolation between the k-points): 2.7 min on 4 vCPUs (AMD EPYC).", "Together these used 6.7 vCPU-hours."]}}